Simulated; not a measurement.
{"formula": "Cu2CdSiSe4", "space_group": "Pmn2_1", "property": "point defect", "of": {"defect": "Cu on Cd's site"}, "method": {"name": "r²SCAN supercell at one k-point, searched from several starting structures in PBEsol, corrected for its size, and set against HSE06's band edges", "program": "VASP 6.6.1, with our DFT code for the band edges and the permittivity, and pydefect 0.10.1 for the correction", "known_error": "This sort of defect wasn't checked systematically, but donors' levels deeper than 0.1 eV were 0.4 eV from measured ones on average, and anion vacancies' 0.6 eV; formation energies were 0.5 eV off for Schottky and Frenkel pairs, nearly all in halides, and a like calculation of neutral oxygen vacancies was 0.8 eV off."}, "notes": ["Charges from +1 to −3 were calculated, in a supercell of 48 atoms whose images lie 9.5 Å apart. There, at one mean-value k-point, away from Γ, VASP relaxed 13 defect structures with PBEsol, and then, with r²SCAN, the best at each charge that the defect held. A relaxation stops, often at its first step in the second functional, once it is predicted to gain under 4 meV more in the first or 8 meV in the second, and that gain is counted. One that runs out of steps may have up to 50 meV left. The size correction (after Kumagai and Oba) uses a static permittivity of 10.0 to 11.0 by axis.", "Where Cu has a partly filled d or f shell, its levels are less sure, since r²SCAN misplaces such a shell.", "Only the nearest neighbours are listed, so longer bonds may be left out.", "The remaining notes are on the crystal's structure and ground state.", "r²SCAN puts Cu's and Ag's filled d levels too high, so such a compound's gap is typically 0.6 to 1.1 eV too narrow, and can close."], "values": {"host_band_gap_eV": 1.57, "stable_charges": [0, -1], "transition_levels": [{"charges": "0/-1", "above_valence_band_eV": 0.07, "below_conduction_band_eV": 1.5, "kind": "shallow acceptor"}], "formation_energy_with_fermi_level_at_valence_band_top_eV": {"0": 0.81, "-1": 0.88}, "formation_energy_with_fermi_level_in_mid_gap_eV": 0.1, "growth_for_these_energies": {"favours_the_defect": "most", "chemical_potentials_from_elements_at_0_K_eV": {"Cu": 0.0, "Cd": -0.91}, "in_equilibrium_with": ["solid Cu₃SiSe₄ from OQMD"]}, "opposite_growth": {"chemical_potentials_from_elements_at_0_K_eV": {"Cu": -0.03, "Cd": -0.91}, "in_equilibrium_with": ["solid Cu₄Si from our own calculations", "solid SiSe₂ from the Materials Project", "solid Cd₄SiSe₆ from the Materials Project"], "adds_to_formation_energy_eV": 0.04}}, "structure": {"cell": {"a": 8.016, "b": 6.809, "c": 6.569}, "sites": [["Cu", "4b", 0.2521, 0.1755, 0], ["Cd", "2a", 0, 0.6514, 0.0052], ["Si", "2a", 0, 0.3218, 0.5073], ["Se", "2a", 0, 0.2924, 0.1576], ["Se", "2a", 0, 0.6474, 0.6003], ["Se", "4b", 0.2277, 0.1572, 0.635]], "relaxed_in": "r²SCAN", "starting_structure": "a calculated one from the Materials Project"}, "ground_state": {"method": "r²SCAN", "program": "our DFT code", "energy_above_hull_meV_per_atom": 0, "magnetic_order": "none"}, "notes_on_the_results": {"notes": ["Aligned by the mean electrostatic potential, HSE06's valence-band top lies 0.62 eV below r²SCAN's, and its conduction-band bottom 0.15 eV above r²SCAN's, whose gap is 0.80 eV with the supercell's settings. Unless it is said below, a deep level stays put while those edges move, so its depth changes by that edge's shift.", "The level (0/−1) is shallow: no deeper state of its hole was found by a search that began in PBEsol, and a hydrogen-like model with a calculated band mass of 0.56 free-electron masses binds it by roughly 0.068 eV.", "At a charge of −1, it has 4 Se at 2.43 to 2.49 Å, where Cd had 4 Se at 2.64 to 2.68 Å.", "With the Fermi level less than 0.69 eV below the conduction-band bottom its energy is below zero, so it would form until it had pushed the Fermi level back."]}, "run_times": {"this_property": ["Our DFT code, r²SCAN single point (16 atoms, 36 k-points): 22 s on 4 vCPUs (AMD EPYC).", "Our DFT code, HSE06 single point with band energies (16 atoms, 54 k-points, bands at 1 k-point): 3.5 min on 16 vCPUs (AMD EPYC).", "Our DFT code, r²SCAN single point with band energies (16 atoms, 54 k-points, bands at 4 k-points): 33 s on 4 vCPUs (AMD EPYC).", "Our DFT code, r²SCAN DFPT Γ-point phonons, permittivity and Born charges with their ground state (16 atoms, 120 k-points, further k-points of its own for the field's response): 5.0 min on 16 vCPUs (AMD EPYC).", "pydefect, finite-size charge corrections, 15 runs: 2 to 3 s each on 4 vCPUs (AMD EPYC), summing to 32 s.", "Its runs, timed or not, include those on the perfect crystal, and any on an element, but not those behind its hull of competing phases."]}}